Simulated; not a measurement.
{"formula": "Sc2MgPd4Sn", "space_group": "R-3m", "property": "Mössbauer parameters", "of": {"nucleus": "119Sn"}, "method": {"name": "r²SCAN", "program": "dft", "known_error": "In our tests its isomer shifts missed 27 measured ones by 0.12 mm/s on average, and its splittings were typically a quarter off, and too large for tin(II)."}, "notes": ["The parameters are for atoms at rest. Velocities are for the γ ray of 23.87 keV. The splitting has the sign of eQVzz, for the excited level's tabulated quadrupole moment Q of −132 mb (Stone, IAEA, INDC(NDS)-0833, 2021).", "The isomer shift is against CaSnO₃ or SnO₂, from the density at the nucleus by a straight line that is fitted to the measured shifts of 27 sites. How well it ranks similar crystals hasn't been tested.", "Spin–orbit coupling is left out, which can move the gradients at and beside Sn. In our tests it moved some heavy elements' by next to nothing, and Bi's in Bi₂Se₃ by over half."], "values": {"sites": {"Sn": {"isomer_shift_mm_per_s": 1.44, "quadrupole_splitting_mm_per_s": -0.08, "Vzz_1e21_V_per_m2": 0.93, "asymmetry": 0, "Vzz_axis": "along c (towards a neighbouring Pd)"}}}, "structure": {"cell": {"a": 4.583, "c": 22.628}, "sites": [["Sc", "6c", 0, 0, 0.25], ["Mg", "3a", 0, 0, 0], ["Pd", "6c", 0, 0, 0.1226], ["Pd", "6c", 0, 0, 0.3728], ["Sn", "3b", 0, 0, 0.5]], "relaxed_in": "r²SCAN", "starting_structure": "a calculated one from the Alexandria database"}, "ground_state": {"method": "r²SCAN", "program": "dft", "energy_above_hull_meV_per_atom": 0, "magnetic_order": "none"}, "notes_on_the_results": {"notes": ["By Löwdin's projections, Sn's valence shell holds 1.38 s and 3.26 p electrons, of which the p orbital along the axis of Vzz holds 1.09 electrons, and the two across it 1.09 each on average. These counts move charge from anions to cations, so they compare only between sites with like neighbours, and to about 0.03 electron. In our tests an imbalance of under 0.2 electron followed the gradient poorly. In a few test crystals an s electron was worth about +3.6 mm/s of shift, and a p electron −0.4."]}, "run_times": {"this_property": ["r²SCAN single point with electric field gradients (8 atoms, 2,916 k-points): 13 s on 16 vCPUs (AMD EPYC).", "r²SCAN single point with electric field gradients (8 atoms, 1,372 k-points): 23 s on 4 vCPUs (AMD EPYC).", "r²SCAN single point (8 atoms, 864 k-points): 25 s on 4 vCPUs (AMD EPYC).", "Together these used 6.7 vCPU-minutes."]}}